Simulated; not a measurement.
{"formula": "Bi2S6O21", "space_group": "P-1", "property": "dielectric response", "method": {"name": "r²SCAN perturbation theory, at 0 K", "program": "dft", "known_error": "In our tests of r²SCAN on salts of Pb or Bi, without spin–orbit coupling, the static permittivity was typically 17% from the measured one and up to 68% (12 crystals), and no electronic permittivity under 10 was compared with a measurement."}, "notes": ["The indices and the reflectance, at normal incidence, hold well below the gap and above the vibrations, and the polarisability is by Clausius and Mossotti's relation. A single permittivity is a mean over directions, and the single index and the reflectance follow from the mean electronic permittivity. The principal indices are listed lowest first, and the birefringence is their spread.", "Tensors have x along a and y in the plane of a and b, and a Born tensor is that of the atom at its site's listed position, with a row for each direction of the field. An element's sites are numbered in the structure's order.", "The listed frequencies are harmonic, at Γ and transverse, with each degenerate set given once. Stability away from Γ wasn't calculated.", "The remaining notes are on the crystal's structure and ground state.", "With spin–orbit coupling a gap in r²SCAN is usually too narrow, so it needn't be nearer the real one than the gap without."], "caution": "The crystal's structure or ground state is in some doubt; see the notes after the results.", "values": {"static_permittivity": 13.4, "electronic_permittivity": 2.96, "ionic_permittivity": 10.5, "refractive_index": 1.72, "principal_refractive_indices": [1.684, 1.725, 1.749], "birefringence": 0.065, "reflectance_below_the_gap": 0.07, "electronic_polarisability_Å3_per_formula_unit": 36.9, "static_permittivity_tensor": [[12.7, 0.1, -1.2], [0.1, 17.0, -0.9], [-1.2, -0.9, 10.5]], "electronic_permittivity_tensor": [[2.96, -0.02, -0.05], [-0.02, 3.06, -0.01], [-0.05, -0.01, 2.86]], "born_charges_e": [{"site": "Bi1", "mean": 5.22, "tensor": [[4.84, 0.03, -0.24], [-0.18, 5.86, -0.11], [-0.12, 0.06, 4.96]]}, {"site": "Bi2", "mean": 5.23, "tensor": [[5.24, 0.11, -0.72], [0.23, 5.98, 0.22], [-0.34, -0.08, 4.48]]}, {"site": "S1", "mean": 4.1, "tensor": [[4.06, -0.6, 0.06], [0.17, 4.07, 0.75], [0.22, -1.16, 4.15]]}, {"site": "S2", "mean": 3.91, "tensor": [[4.39, 0.74, -0.3], [-0.53, 4.22, 0.32], [0.09, 0.11, 3.12]]}, {"site": "S3", "mean": 3.84, "tensor": [[3.46, 0.19, -0.17], [0.51, 3.99, 0.02], [-0.36, 0.05, 4.09]]}, {"site": "S4", "mean": 3.67, "tensor": [[3.5, -0.54, 0.2], [-0.53, 4.0, -0.5], [-0.2, 0.46, 3.51]]}, {"site": "S5", "mean": 3.92, "tensor": [[4.32, -0.45, 0.29], [0.46, 4.23, 0.25], [-0.04, -0.11, 3.21]]}, {"site": "S6", "mean": 3.98, "tensor": [[4.34, -0.08, 0.48], [-0.28, 3.67, -1.05], [-0.63, 0.57, 3.92]]}, {"site": "O1", "mean": -1.6, "tensor": [[-1.36, -0.68, -0.48], [-0.8, -1.91, -0.91], [-0.41, -0.79, -1.54]]}, {"site": "O2", "mean": -1.62, "tensor": [[-2.58, 0.6, 0.6], [0.94, -1.26, -0.42], [0.44, -0.27, -1.01]]}, {"site": "O3", "mean": -1.54, "tensor": [[-1.87, -0.6, -0.76], [-0.48, -1.18, -0.37], [-0.61, -0.36, -1.58]]}, {"site": "O4", "mean": -1.67, "tensor": [[-1.19, 0.16, 0.85], [0.15, -1.0, -0.51], [0.85, -0.04, -2.83]]}, {"site": "O5", "mean": -1.67, "tensor": [[-1.78, -0.66, -0.93], [-0.77, -1.53, -0.84], [-0.85, -0.5, -1.7]]}, {"site": "O6", "mean": -1.71, "tensor": [[-0.92, 0.04, -0.08], [-0.33, -2.67, 0.84], [0.09, 1.22, -1.53]]}, {"site": "O7", "mean": -1.6, "tensor": [[-1.1, 0.58, -0.46], [0.62, -2.29, 1.19], [-0.29, 0.65, -1.4]]}, {"site": "O8", "mean": -1.54, "tensor": [[-0.89, -0.08, 0.52], [-0.08, -0.93, 0.17], [0.33, 0.15, -2.81]]}, {"site": "O9", "mean": -1.67, "tensor": [[-0.91, -0.42, 0.36], [-0.48, -2.48, 0.97], [0.42, 1.01, -1.61]]}, {"site": "O10", "mean": -1.65, "tensor": [[-1.09, 0.05, -0.12], [0.4, -3.0, 0.27], [-0.19, 0.27, -0.88]]}, {"site": "O11", "mean": -1.14, "tensor": [[-0.84, 0.08, -0.09], [0.17, -0.91, -0.16], [0.11, -0.29, -1.66]]}, {"site": "O12", "mean": -1.63, "tensor": [[-2.44, -0.77, -0.55], [-1.01, -1.43, -0.39], [-0.41, -0.24, -1.03]]}, {"site": "O13", "mean": -1.81, "tensor": [[-2.72, 0.93, -0.73], [1.04, -1.38, 0.31], [-0.67, 0.29, -1.33]]}, {"site": "O14", "mean": -1.77, "tensor": [[-2.95, -1.36, -0.09], [-0.98, -1.62, -0.04], [-0.3, -0.1, -0.75]]}, {"site": "O15", "mean": -1.64, "tensor": [[-1.55, 1.03, 0.51], [0.89, -2.04, -0.7], [0.45, -0.81, -1.33]]}, {"site": "O16", "mean": -1.57, "tensor": [[-1.88, 0.53, 0.78], [0.39, -1.09, -0.34], [0.77, -0.34, -1.74]]}, {"site": "O17", "mean": -1.7, "tensor": [[-1.15, -0.35, 0.37], [-0.47, -2.13, 1.25], [0.63, 0.98, -1.81]]}, {"site": "O18", "mean": -1.69, "tensor": [[-2.81, 1.22, -0.02], [0.89, -1.51, 0], [0.14, -0.04, -0.76]]}, {"site": "O19", "mean": -1.71, "tensor": [[-1.77, 0.67, 1.07], [0.48, -1.22, -0.48], [0.99, -0.75, -2.14]]}, {"site": "O20", "mean": -1.34, "tensor": [[-1.29, -0.53, -0.36], [-0.35, -1.65, -0.18], [-0.19, -0.5, -1.09]]}, {"site": "O21", "mean": -1.59, "tensor": [[-1.04, 0.15, 0.01], [-0.07, -2.82, 0.44], [0.05, 0.57, -0.91]]}], "infrared_active_frequencies_cm-1": [44, 54, 75, 84, 90, 92, 93, 97, 103, 106, 112, 119, 123, 129, 136, 139, 142, 146, 148, 154, 159, 164, 169, 177, 182, 204, 206, 217, 241, 251, 316, 319, 320, 327, 329, 332, 334, 338, 343, 424, 456, 462, 489, 493, 494, 518, 519, 533, 538, 550, 553, 555, 559, 561, 578, 585, 589, 642, 644, 647, 681, 713, 722, 742, 772, 791, 1033, 1041, 1047, 1093, 1100, 1107, 1162, 1179, 1193, 1200, 1212, 1217, 1255, 1260, 1296, 1315, 1341, 1392], "permittivity_that_each_adds": [0.39, 0.39, 1.01, 0.48, 2.96, 1.03, 0.72, 0.33, 0.59, 0.19, 0.02, 0.04, 0.1, 0.23, 0.03, 0.12, 0.05, 0.09, 0.07, 0.01, 0.07, 0.09, 0.06, 0.01, 0.06, 0.03, 0.04, 0.01, 0.03, 0.02, 0.0, 0.0, 0.03, 0.01, 0.01, 0.01, 0.0, 0.02, 0.01, 0.0, 0.01, 0.0, 0.01, 0.02, 0.01, 0.11, 0.0, 0.02, 0.04, 0.05, 0.01, 0.01, 0.07, 0.05, 0.01, 0.0, 0.0, 0.0, 0.0, 0.0, 0.02, 0.02, 0.05, 0.01, 0.06, 0.02, 0.0, 0.0, 0.02, 0.01, 0.03, 0.0, 0.06, 0.03, 0.07, 0.03, 0.07, 0.02, 0.03, 0.07, 0.04, 0.0, 0.0, 0.01], "other_optical_frequencies_cm-1": [35, 39, 49, 55, 63, 71, 74, 82, 90, 91, 97, 105, 106, 115, 118, 120, 124, 132, 137, 143, 145, 149, 153, 163, 166, 175, 179, 187, 198, 214, 224, 249, 259, 313, 318, 322, 327, 329, 333, 336, 339, 343, 429, 456, 464, 492, 495, 496, 517, 524, 533, 544, 552, 554, 555, 559, 567, 585, 587, 589, 643, 645, 648, 676, 714, 717, 751, 782, 803, 1032, 1040, 1048, 1101, 1108, 1117, 1164, 1187, 1193, 1197, 1204, 1214, 1226, 1262, 1274, 1305, 1355, 1376], "highest_polar_longitudinal_frequency_cm-1": 1406}, "structure": {"cell": {"a": 6.623, "b": 10.239, "c": 11.66, "alpha": 90.78, "beta": 96.42, "gamma": 94.46}, "sites": [["Bi", "2i", 0.0821, 0.0927, 0.2639], ["Bi", "2i", 0.3326, 0.4138, 0.7196], ["S", "2i", 0.0812, 0.8112, 0.4512], ["S", "2i", 0.1413, 0.445, 0.2375], ["S", "2i", 0.172, 0.1672, 0.9297], ["S", "2i", 0.2023, 0.6686, 0.9063], ["S", "2i", 0.4268, 0.0694, 0.7733], ["S", "2i", 0.4586, 0.7022, 0.5398], ["O", "2i", 0.0028, 0.9106, 0.1304], ["O", "2i", 0.0054, 0.5087, 0.6904], ["O", "2i", 0.0236, 0.422, 0.1108], ["O", "2i", 0.0314, 0.8035, 0.569], ["O", "2i", 0.0747, 0.2476, 0.6344], ["O", "2i", 0.16, 0.9409, 0.42], ["O", "2i", 0.1761, 0.7761, 0.8259], ["O", "2i", 0.1834, 0.1666, 0.0529], ["O", "2i", 0.206, 0.2969, 0.8826], ["O", "2i", 0.2148, 0.3203, 0.2734], ["O", "2i", 0.2256, 0.703, 0.0254], ["O", "2i", 0.2433, 0.0081, 0.707], ["O", "2i", 0.2609, 0.7162, 0.442], ["O", "2i", 0.306, 0.5423, 0.2217], ["O", "2i", 0.3455, 0.5789, 0.8708], ["O", "2i", 0.3702, 0.0881, 0.9049], ["O", "2i", 0.3736, 0.6258, 0.6294], ["O", "2i", 0.4087, 0.0141, 0.2096], ["O", "2i", 0.4178, 0.3733, 0.5282], ["O", "2i", 0.4577, 0.1683, 0.426], ["O", "2i", 0.4846, 0.1992, 0.7338]], "relaxed_in": "r²SCAN", "starting_structure": "a calculated one from the Materials Project"}, "ground_state": {"method": "r²SCAN", "program": "dft", "energy_above_hull_meV_per_atom": 0, "magnetic_order": "none"}, "notes_on_the_results": {"notes": ["Of the 10.5 that the ions add to the mean permittivity, 2.96 comes from the vibration at 90 cm⁻¹ (kinetic energy 42% O, 41% Bi and 17% S), 1.03 from that at 92 cm⁻¹ (50% O, 30% Bi and 19% S) and 1.01 from that at 75 cm⁻¹ (56% O, 23% S and 20% Bi). The lowest vibration that adds 0.1 or more is at 44 cm⁻¹ (65% Bi, 24% O and 11% S), and adds 0.39. The polar vibrations' mean frequency, weighted by what each adds and taken over inverse squares, is 89 cm⁻¹.", "The lowest optical vibration's kinetic energy is 57% Bi, 32% O and 11% S, and the highest one's 56% O and 44% S.", "The structure's symmetry forbids piezoelectricity.", "The remaining notes are on the crystal's structure and ground state.", "The ground state's band edges weren't searched for again with spin–orbit coupling, so its gap with that may be too wide.", "Without spin–orbit coupling, a wide gap in r²SCAN of an oxide of Bi is typically within about 10% of the measured edge of absorption."]}, "run_times": {"this_property": ["r²SCAN DFPT Γ-point phonons, permittivity and Born charges with their ground state (58 atoms, 16 k-points, further k-points of its own for the field's response): 5.3 min on 16 vCPUs (AMD EPYC)."]}}